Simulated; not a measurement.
{"material": "amorphous SiO₂/largely crystalline HfO₂ with an oxide layer of 50% Ge and 50% V, at 3.6×10¹⁴ cations/cm²", "family": "thinner and thicker dipole layers between amorphous silica and largely crystalline hafnia", "design": {"dopant": "V", "codopant": "Ge", "share": 50, "cations": 4}, "added_cations_1e14_per_cm2": {"Ge": 1.81, "V": 1.81}, "method": "Learned potentials made this structure. NEP89 quenched the two films, and PET-MAD relaxed them, and then, with every mass set to 25 u, melted the middle of the stack at 5000 K, held it at 3200 K for 4.5 ps, cooled it to 1400 K in 9 ps and then to 100 K, and relaxed it. r²SCAN at 500 eV (PAW, Γ point, dipole correction) then relaxed it for up to 12 steps, towards 0.12 eV/Å. Atoms tagged 0 stayed where the potentials put them, and those tagged 2 moved as one body. The undoped stacks' and crystalline oxides' values were calculated beforehand in the DFT code, with the same PAW files. A threshold shift is the vacuum step of a blank, which is the same stack with a layer of HfO₂, less this stack's. The blank's layer has as many cations as this one. What HSE06 adds to the blank is taken from a blank with eight. No cell was tested for whether bonds still join the silica to the hafnia.", "check_against_measurements": "At this dose the method failed its check. With La, Al and Y, mean shifts from the blank were 0.165 V off, where predicting no shift gives 0.166, though the three came out in the measured order. From the stack with no layer, which wasn't the check's zero, they were 0.05 V off. The measured values were interpolated or scaled from other doses, and the other elements and quantities are unchecked at this one. No measured shift was compared for Ge. No measured shift was compared for V.", "limits": "There is no silicon channel, gate metal or fixed charge, and the layer was put at the interface by hand. The potentials have no explicit long-range electrostatics. PET-MAD's energies favour large dipoles more than r²SCAN's do, so it probably exaggerates differences between layers. The slab's free faces can set its gap. The melt's height is fixed by an assumed volume for each oxide, which the added thickness mostly repeats.", "note": "This is one small glass. Its step scatters from glass to glass by 0.6 to 1.2 V, depending on the layer, so only the mean of many is a prediction. A state's shares are as the DFT code divides it among the atoms, and another division would give other shares.", "zero_of_the_shifts": "The blank only adds HfO₂ to HfO₂, which should shift nothing, yet its vacuum step lies 0.21 ± 0.05 V from that of the stack with no layer, for an unknown cause. So the zero of these shifts is unsure by about that much, and those from the blank were mostly more negative than the measured ones. This layer's mean shift is negative from the blank and positive from the stack with no layer, so the calculation doesn't show which way it moves a threshold.", "threshold_shift_of_all_cells_V": {"mean": -0.14, "standard_error": 0.072, "cells": 121, "mean_from_the_stack_with_no_layer": 0.063}, "r2SCAN": {"vacuum_step_hafnia_less_silica_eV": -1.834, "slab_gap_eV": 1.988, "highest_filled_state_shares": {"O": 0.96, "Si": 0.0, "Hf": 0.03, "Ge": 0.01, "V": 0.0}, "lowest_empty_state_shares": {"O": 0.26, "Si": 0.0, "Hf": 0.04, "Ge": 0.0, "V": 0.7}, "threshold_shift_V": 1.509, "largest_force_left_eV_per_angstrom": 0.084, "dopants": {"Ge": {"effective_coordination_number": 4.28, "oxygen_bond_angstrom": 1.79, "share_of_its_oxygens_on_Si": 0.22, "share_of_its_oxygens_on_Hf": 0.78}, "V": {"effective_coordination_number": 3.65, "oxygen_bond_angstrom": 1.701, "share_of_its_oxygens_on_Si": 0.12, "share_of_its_oxygens_on_Hf": 0.62}}, "Si_O_Si_bridges": 44, "oxygens_on_one_Si": 8, "O_O_bonds": 0}, "structure_from_the_learned_potentials": {"cell_angstrom": [10.5, 10.5, 28.0], "elements": "O Si O O O O Si O O O Si O O O Si O O Si O Si O Si O O O Si O Si Si O Si Si O O O O Si O O O O O Si O O O O O Si Si Si Si O O O O O O O O Si O O Si Si Si O O Si O Si O Hf O O O Hf Hf Hf O O O Hf Hf O O O Hf Hf O O Hf O O O O Hf O O Hf Hf Hf O O O O O O Hf O Hf O O O O O Hf O Hf Hf O Hf O Hf O O O O O O Hf O Hf O O O O O Hf Hf O O O O Ge O O V O O O V Ge O O O O", "tags": "1010111101100101101110101000101111011100001000010010101001000001011011002222222111221221121211111221122211222111212121212121212122112212121112111111111111111", "positions_angstrom": [[1.65, 9.48, 18.994], [9.276, 6.598, 8.741], [1.497, 10.475, 10.593], [2.996, 5.014, 5.024], [9.327, 0.842, 10.508], [6.263, 7.663, 12.377], [0.05, 5.248, 13.722], [0.248, 0.998, 12.836], [1.563, 6.036, 6.755], [8.656, 6.429, 10.231], [0.322, 0.969, 11.205], [9.256, 2.443, 7.308], [2.486, 1.594, 8.748], [7.839, 9.592, 13.411], [8.118, 1.306, 7.197], [7.326, 9.682, 10.717], [4.115, 5.629, 11.964], [5.619, 5.34, 8.295], [4.002, 0.949, 10.878], [2.895, 0.426, 9.812], [10.384, 3.623, 13.586], [3.418, 9.474, 7.278], [2.899, 3.584, 13.052], [8.483, 7.932, 8.222], [6.563, 6.757, 14.956], [4.455, 5.193, 5.727], [5.246, 6.572, 5.364], [1.819, 4.564, 6.091], [5.182, 1.798, 11.615], [4.248, 5.209, 7.385], [4.213, 3.261, 14.005], [0.63, 3.782, 10.208], [1.461, 5.737, 13.011], [9.634, 4.191, 10.754], [0.328, 7.123, 8.687], [7.038, 4.885, 11.691], [6.815, 9.175, 12.213], [1.881, 4.72, 10.7], [0.644, 3.569, 8.596], [4.739, 2.2, 7.441], [10.146, 8.079, 6.313], [4.772, 8.794, 6.702], [8.626, 5.318, 11.41], [6.522, 4.073, 7.776], [7.016, 1.912, 6.163], [3.622, 9.763, 8.881], [6.17, 6.789, 7.823], [6.732, 1.614, 11.133], [5.922, 2.996, 6.685], [5.887, 7.631, 6.449], [7.702, 0.71, 10.189], [8.675, 8.676, 6.797], [3.706, 2.751, 15.481], [8.685, 10.321, 6.846], [0.968, 2.395, 10.888], [0.257, 4.085, 5.988], [2.465, 3.141, 6.612], [9.295, 5.806, 12.808], [2.119, 8.528, 7.131], [7.323, 1.287, 8.612], [10.026, 3.853, 7.442], [3.101, 0.407, 6.545], [5.366, 3.873, 5.425], [5.463, 4.796, 11.217], [0.922, 7.451, 7.194], [10.48, 2.071, 14.056], [4.903, 3.324, 11.062], [9.201, 5.213, 7.842], [2.565, 4.897, 12.167], [5.377, 5.54, 9.825], [3.167, 1.871, 7.293], [7.318, 8.254, 5.959], [9.691, 2.417, 21.446], [8.336, 9.421, 22.907], [3.086, 5.917, 22.917], [8.336, 5.916, 22.908], [9.704, 5.916, 21.44], [7.035, 4.164, 22.546], [9.704, 9.418, 21.438], [9.089, 1.558, 14.713], [3.404, 6.418, 15.066], [6.159, 7.614, 17.512], [1.789, 7.666, 22.547], [7.041, 7.667, 22.538], [6.944, 5.893, 19.427], [8.278, 0.681, 20.957], [5.886, 2.419, 22.975], [0.175, 2.519, 17.746], [7.802, 7.574, 18.949], [3.028, 4.159, 20.966], [3.027, 0.274, 14.357], [1.782, 0.669, 22.554], [3.848, 8.316, 13.431], [6.811, 9.514, 19.035], [9.524, 0.825, 17.423], [1.376, 4.349, 17.646], [0.13, 9.632, 17.544], [0.634, 2.417, 22.976], [5.557, 4.164, 21.162], [5.438, 9.536, 17.408], [2.906, 4.0, 18.948], [4.452, 5.917, 21.444], [0.308, 4.164, 21.164], [5.896, 5.922, 22.966], [9.604, 9.129, 15.944], [9.285, 3.975, 17.308], [3.04, 7.669, 20.962], [5.556, 0.671, 21.162], [4.44, 2.418, 21.453], [3.62, 8.245, 17.044], [2.906, 0.711, 18.856], [9.62, 6.007, 19.253], [5.897, 9.416, 22.968], [6.891, 2.356, 18.84], [5.567, 7.669, 21.15], [1.618, 2.338, 19.16], [7.035, 0.67, 22.545], [7.066, 0.147, 16.81], [4.451, 9.419, 21.446], [8.28, 10.343, 15.189], [3.078, 2.42, 22.935], [2.843, 7.833, 18.897], [8.279, 4.158, 20.958], [7.762, 4.136, 18.794], [0.645, 5.92, 22.971], [5.376, 9.52, 15.225], [3.085, 9.42, 22.918], [4.118, 2.447, 19.265], [0.308, 0.671, 21.163], [3.027, 0.681, 20.967], [5.073, 6.599, 13.722], [1.565, 0.77, 17.179], [1.783, 4.164, 22.553], [8.328, 2.419, 22.926], [8.492, 6.774, 17.095], [0.319, 7.668, 21.154], [9.417, 9.253, 19.098], [8.291, 7.669, 20.953], [7.945, 0.727, 18.787], [10.289, 5.731, 17.285], [9.441, 2.43, 19.348], [0.644, 9.414, 22.969], [4.981, 2.014, 13.239], [3.588, 5.911, 19.166], [2.717, 1.29, 15.761], [3.98, 0.571, 17.092], [6.605, 4.651, 17.123], [2.429, 7.471, 15.964], [5.496, 10.172, 12.534], [1.697, 8.626, 15.163], [1.096, 2.086, 15.26], [4.411, 9.805, 13.886], [6.832, 6.244, 16.556], [1.303, 7.247, 17.501], [0.084, 5.77, 15.253], [4.196, 9.435, 19.25], [5.152, 4.562, 14.045]]}, "structure_after_r2SCAN": {"cell_angstrom": [10.5, 10.5, 28.0], "elements": "O Si O O O O Si O O O Si O O O Si O O Si O Si O Si O O O Si O Si Si O Si Si O O O O Si O O O O O Si O O O O O Si Si Si Si O O O O O O O O Si O O Si Si Si O O Si O Si O Hf O O O Hf Hf Hf O O O Hf Hf O O O Hf Hf O O Hf O O O O Hf O O Hf Hf Hf O O O O O O Hf O Hf O O O O O Hf O Hf Hf O Hf O Hf O O O O O O Hf O Hf O O O O O Hf Hf O O O O Ge O O V O O O V Ge O O O O", "tags": "1010111101100101101110101000101111011100001000010010101001000001011011002222222111221221121211111221122211222111212121212121212122112212121112111111111111111", "positions_angstrom": [[1.736, 9.273, 18.79], [9.276, 6.598, 8.741], [1.48, 10.395, 10.52], [2.996, 5.014, 5.024], [9.315, 0.717, 10.454], [6.265, 7.509, 12.211], [0.101, 5.12, 13.625], [0.259, 0.859, 12.776], [1.563, 6.036, 6.755], [8.663, 6.408, 10.23], [0.302, 0.86, 11.148], [9.256, 2.443, 7.308], [2.486, 1.594, 8.748], [7.866, 9.45, 13.19], [8.118, 1.306, 7.197], [7.293, 9.557, 10.535], [4.157, 5.486, 11.912], [5.619, 5.34, 8.295], [3.962, 0.907, 10.884], [2.876, 0.405, 9.794], [10.393, 3.498, 13.518], [3.418, 9.474, 7.278], [2.956, 3.437, 12.982], [8.483, 7.932, 8.222], [6.669, 6.608, 14.775], [4.455, 5.193, 5.727], [5.246, 6.572, 5.364], [1.819, 4.564, 6.091], [5.206, 1.694, 11.567], [4.248, 5.209, 7.385], [4.269, 3.128, 13.938], [0.655, 3.712, 10.195], [1.492, 5.582, 12.882], [9.68, 4.172, 10.73], [0.328, 7.123, 8.687], [7.089, 4.78, 11.659], [6.817, 9.015, 12.026], [1.984, 4.557, 10.623], [0.644, 3.569, 8.596], [4.739, 2.2, 7.441], [10.146, 8.079, 6.313], [4.772, 8.794, 6.702], [8.654, 5.271, 11.385], [6.522, 4.073, 7.776], [7.016, 1.912, 6.163], [3.622, 9.763, 8.881], [6.17, 6.789, 7.823], [6.759, 1.464, 11.138], [5.922, 2.996, 6.685], [5.887, 7.631, 6.449], [7.698, 0.608, 10.131], [8.675, 8.676, 6.797], [3.724, 2.612, 15.401], [8.685, 10.321, 6.846], [0.91, 2.304, 10.862], [0.257, 4.085, 5.988], [2.465, 3.141, 6.612], [9.323, 5.728, 12.791], [2.119, 8.528, 7.131], [7.323, 1.287, 8.612], [10.026, 3.853, 7.442], [3.101, 0.407, 6.545], [5.366, 3.873, 5.425], [5.524, 4.686, 11.174], [0.922, 7.451, 7.194], [10.482, 1.942, 13.978], [4.983, 3.214, 10.984], [9.201, 5.213, 7.842], [2.629, 4.748, 12.095], [5.425, 5.505, 9.829], [3.167, 1.871, 7.293], [7.318, 8.254, 5.959], [9.79, 2.212, 21.225], [8.435, 9.216, 22.686], [3.185, 5.711, 22.696], [8.435, 5.711, 22.687], [9.803, 5.71, 21.218], [7.134, 3.959, 22.324], [9.803, 9.213, 21.217], [9.094, 1.41, 14.62], [3.427, 6.192, 14.88], [6.241, 7.424, 17.296], [1.888, 7.461, 22.325], [7.14, 7.462, 22.317], [7.042, 5.684, 19.204], [8.377, 0.476, 20.735], [5.985, 2.214, 22.753], [0.271, 2.322, 17.51], [7.87, 7.39, 18.744], [3.127, 3.954, 20.744], [3.063, 0.127, 14.198], [1.88, 0.464, 22.332], [3.878, 8.15, 13.348], [6.888, 9.321, 18.851], [9.638, 0.612, 17.258], [1.465, 4.171, 17.476], [0.211, 9.4, 17.307], [0.733, 2.212, 22.755], [5.656, 3.959, 20.94], [5.528, 9.344, 17.214], [3.035, 3.793, 18.714], [4.551, 5.712, 21.223], [0.407, 3.959, 20.942], [5.995, 5.717, 22.745], [9.622, 8.96, 15.722], [9.386, 3.78, 17.086], [3.139, 7.464, 20.741], [5.655, 0.466, 20.941], [4.538, 2.213, 21.232], [3.687, 8.043, 16.81], [2.988, 0.492, 18.65], [9.723, 5.793, 19.069], [5.996, 9.21, 22.747], [6.984, 2.157, 18.649], [5.666, 7.463, 20.929], [1.729, 2.128, 18.909], [7.134, 0.464, 22.324], [7.149, -0.027, 16.646], [4.55, 9.213, 21.225], [8.295, 10.16, 14.988], [3.176, 2.215, 22.713], [2.941, 7.636, 18.68], [8.378, 3.953, 20.736], [7.862, 3.923, 18.576], [0.744, 5.715, 22.749], [5.493, 9.379, 15.038], [3.184, 9.215, 22.697], [4.219, 2.231, 19.062], [0.407, 0.466, 20.942], [3.126, 0.475, 20.746], [5.123, 6.455, 13.612], [1.654, 0.518, 16.97], [1.882, 3.959, 22.332], [8.427, 2.214, 22.704], [8.586, 6.578, 16.909], [0.417, 7.462, 20.932], [9.502, 9.017, 18.87], [8.39, 7.464, 20.731], [8.038, 0.528, 18.579], [10.389, 5.53, 17.137], [9.535, 2.256, 19.129], [0.743, 9.209, 22.748], [5.038, 1.873, 13.192], [3.693, 5.707, 18.952], [2.775, 1.115, 15.613], [4.069, 0.383, 16.896], [6.718, 4.441, 16.895], [2.458, 7.267, 15.77], [5.485, 9.993, 12.367], [1.701, 8.452, 15.022], [1.11, 1.95, 15.18], [4.452, 9.648, 13.743], [6.938, 6.045, 16.359], [1.378, 7.067, 17.333], [0.234, 5.667, 15.135], [4.289, 9.225, 19.032], [5.224, 4.412, 13.958]]}, "run_times": ["melt and quench of 2 cells with the learned potential PET-MAD, 64 runs (157 atoms): 1,964 to 4,456 s each on 4 vCPUs (AMD EPYC, Intel Xeon).", "r²SCAN relaxation, 128 runs (157 atoms): 90 to 927 s each on 16 vCPUs (AMD EPYC, Intel Xeon).", "HSE06 single point, 4 runs (157 atoms): 409 to 701 s each on 16 vCPUs (AMD EPYC)."]}